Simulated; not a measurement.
{"formula": "Ga3AlP4", "space_group": "P-43m", "property": "vacancy", "of": {"defect": "Al vacancy", "charge": 0}, "method": {"name": "r²SCAN supercell, relaxed in a fixed cell", "program": "dft", "known_error": "In 25 pure metals the vacancy's energy was 0.3 eV from the measured one on average and up to 1.1 eV off, and five vacancies other than O's in compounds with a gap were 0.2 to 1.1 eV too low; no alloy or metallic compound was checked, and of magnetic compounds only two oxides, whose O vacancies were 0.3 and 0.9 eV too high."}, "notes": ["It is in a supercell of 64 atoms that repeats every 10.9 Å.", "In the compound the chemical potential of Al is at most its element's, and wherever it is lower, the vacancy costs less by as much.", "Only the neutral defect was calculated, though in a crystal with a gap a charged one may cost less.", "The remaining notes are on the crystal's structure and ground state.", "The gap in r²SCAN is typically 20 to 30% too narrow, by our tests."], "caution": "Some of these results are doubtful; see the notes after them.", "values": {"formation_energy_with_its_atom_put_in_its_element_eV": 5.37, "the_same_with_no_atom_moved_eV": 5.51, "element_as": "fcc Al (space group Fm-3m)", "change_of_net_moment_muB": null}, "structure": {"cell": {"a": 5.46}, "sites": [["Ga", "3c", 0, 0.5, 0.5], ["Al", "1a", 0, 0, 0], ["P", "4e", 0.25, 0.25, 0.25]], "relaxed_in": "r²SCAN", "starting_structure": "an ordered model of a disordered alloy, made by putting other elements into a structure from the Materials Project or the Crystallography Open Database and relaxing it with the learned potential PET-OMat"}, "ground_state": {"method": "r²SCAN", "program": "dft", "energy_above_hull_meV_per_atom": 3, "magnetic_order": "none"}, "notes_on_the_results": {"notes": ["The energy with no atom moved is rough, since it adds the gain by relaxing as found on the relaxation's coarser k-points.", "Relaxing moves the nearest atoms: 4 P by 0.13 Å inwards.", "It has a moment of 2.67 μB. This cell's electrons don't divide between the spins in whole numbers, as a lone defect's would, so its moment is unsure. The crystal's gap in r²SCAN is 1.88 eV, and the vacancy leaves 3.0 empty states in it, about 0.3 eV above the valence band (from −0.6 to 0.5 eV in this cell).", "The final run's finer k-points raised the vacancy's energy by 0.21 eV, which is included. A learned potential (PET-OMat) gave DFT its first guess, and found no other low minimum by pushing the atoms around this vacancy. A further starting structure for DFT had a new bond between two of the vacancy's anions. That gave no clearly lower form."]}, "run_times": {"this_property": ["The learned potential PET-OMat, relaxations of a supercell with a vacancy (63 atoms, 1 defect position): 22 s on 16 vCPUs (AMD EPYC).", "r²SCAN relaxation in a fixed cell, 5 runs (4 k-points): from 12 s (64 atoms, 4 steps) to 30 s (63 atoms, spin-polarised, 4 steps) on 16 vCPUs (AMD EPYC), summing to 1.7 min.", "r²SCAN single point, 5 runs: from 5 s (8 atoms, 32 k-points) to 43 s (63 atoms, 4 k-points, spin-polarised) on 4 vCPUs, summing to 1.8 min.", "r²SCAN single point, 7 runs (63 atoms, spin-polarised): from 19 s (3×3×3 k-mesh) to 34 s (4 k-points) on 16 vCPUs, summing to 3.1 min.", "Together these used 89 vCPU-minutes.", "Its runs, timed or not, include those on the perfect crystal, but not any shared ones behind its element's energy."]}}